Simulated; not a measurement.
{"formula": "Hg2PuCl8", "space_group": "P-1", "property": "Bader charges", "method": {"name": "r²SCAN+rVV10, with Bader's analysis of the density", "program": "our DFT code", "known_error": "In our tests on over 100 crystals, our DFT code's and VASP's mean charges of an element differed by 0.01 e in the median, and by about 0.3 e at most, in perchlorates, where our DFT code's match a calculation with all the electrons."}, "notes": ["Sites are numbered by element in the order of the structure's list, and are given only where an element's atoms differ by 0.05 e or more.", "A Bader charge is not an oxidation state: in a salt it's usually smaller, and in an alloy it also counts how the atoms share the space.", "Our own script averages the atoms' charges, and gives any maximum of the density on a bond between two like atoms of a non-metal or metalloid to those atoms.", "The values leave out spin–orbit coupling.", "The remaining notes are on the crystal's structure and ground state.", "A partly filled 5f shell has several states in r²SCAN, and a calculation can end in one that is up to 0.1 eV per atom above the lowest, with another gap and another ranking of the magnetic orders.", "r²SCAN puts the filled 5f levels of plutonium too high and the empty ones too low, so the real gap may be much wider than r²SCAN's, as it was by 1.5 to 2 eV in our tests of three dioxides.", "r²SCAN+rVV10 can choose the wrong magnetic order, or give one to a crystal that really has none."], "caution": "The crystal's structure or ground state is in some doubt; see the notes after the results.", "values": {"mean_charges_e": {"Hg": 0.94, "Pu": 2.26, "Cl": -0.52}, "charges_of_unlike_sites_e": {"Cl1": -0.59, "Cl2": -0.56, "Cl3": -0.43, "Cl4": -0.49}, "mean_basin_volumes_Å3": {"Hg": 21.1, "Pu": 18.1, "Cl": 30.1}}, "structure": {"cell": {"a": 7, "b": 6.619, "c": 7.406, "alpha": 92.5, "beta": 99.06, "gamma": 116.08}, "sites": [["Hg", "2i", 0.5026, 0.218, 0.6569], ["Pu", "1a", 0, 0, 0], ["Cl", "2i", 0.2383, 0.2635, 0.2976], ["Cl", "2i", 0.2384, 0.795, 0.0143], ["Cl", "2i", 0.2434, 0.769, 0.5297], ["Cl", "2i", 0.2653, 0.309, 0.815]], "relaxed_in": "r²SCAN+rVV10", "starting_structure": "a calculated one from the Alexandria database"}, "ground_state": {"method": "r²SCAN+rVV10", "program": "our DFT code", "energy_above_hull_meV_per_atom": 48, "magnetic_order": "ferromagnetic", "kind_of_order_is_decided_in_this_method": false}, "notes_on_the_results": {"notes": ["The remaining notes are on the crystal's structure and ground state.", "The ground state's moments on plutonium are the spins alone, without the orbital moments that spin–orbit coupling brings. The real moments on plutonium, and their order, may be quite different, or they may vanish.", "The magnetic order is undecided, since the lowest states are too close to rank with confidence."]}, "run_times": {"this_property": ["Our DFT code, r²SCAN+rVV10 single point with Bader charges (11 atoms, 160 k-points, spin-polarised): 99 s on 16 vCPUs (Intel Xeon)."]}}